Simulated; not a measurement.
{"formula": "HfZr2As3", "space_group": "Immm", "property": "optical response and colour of a metal", "method": {"name": "r²SCAN", "program": "dft", "known_error": "In our tests on 21 metals, its reflectance near 633 nm missed the measured one by 4 percentage points in the median, but by 19 to 28 in copper, TiN and AuAl₂, and in an earlier test by 38 in VN."}, "notes": ["The spectrum is that of independent particles, without local fields or spin–orbit coupling. The free electrons' damping isn't calculated, but taken as 0.1 eV. The transitions between bands are smeared by 0.1 eV, and their lifetimes, which would smooth peaks and dips, are left out.", "A reflectance is a flat surface's at normal incidence, and the colour is that of its mirror reflection in daylight. They and ε are means over polarisations. The film is free-standing and has that mean ε, and the sunlight is AM1.5G. The sphere is far smaller than the wavelength, and a value for a range is a mean over photon energy.", "The lowest plasmon is taken as the first energy at which ε₁ rises through zero with an ε₂ under 2, or under 5 if that zero is sharp. The strongest peak of energy loss can lie far higher. Over 8 eV ε₁ often grazes zero, so the plasmon can be many eV wide, and another zero could have counted. Its energy hasn't been tested against measurement."], "structure": {"cell": {"a": 3.843, "b": 5.442, "c": 11.547}, "sites": [["Hf", "2a", 0, 0, 0], ["Zr", "4i", 0, 0, 0.3293], ["As", "2d", 0.5, 0, 0.5], ["As", "4j", 0.5, 0, 0.1629]], "relaxed_in": "r²SCAN", "starting_structure": "a calculated one from the Alexandria database"}, "values": {"unscreened_plasma_energy_of_free_electrons_eV": 5.64, "least_unscreened_plasma_energy_over_polarisations_eV": 5.06, "polarisation_of_plasmon_and_onset": "along b", "lowest_plasmon_eV": 18.92, "interband_onset_eV": null, "reflectance_percent": {"450 nm": 40, "550 nm": 39, "633 nm": 38, "650 nm": 39}, "permittivity_at_633_nm": {"ε1": 1.8, "ε2": 9.5}, "interband_ε2": {"0.5 eV": 77, "0.75 eV": 19, "1 eV": 12, "1.25 eV": 9.0, "1.5 eV": 8.2, "2 eV": 9.3, "3 eV": 11, "5 eV": 11}, "colour_CIELAB": {"L*": 69, "a*": -1, "b*": -1, "C*": 1}, "sunlight_absorbed_by_an_opaque_piece_percent": 44, "daylight_through_a_10_nm_film_percent": 39, "width_of_hyperbolic_range_eV": 0.0, "absorption_of_a_small_sphere_in_water_um2_per_um3": {"400 to 700 nm": 18, "700 to 1350 nm": 10}, "mean_interband_ε2_from_800_to_2500_nm": 18}, "ground_state": {"method": "r²SCAN", "program": "dft", "energy_above_hull_meV_per_atom": 73, "magnetic_order": "none"}, "notes_on_the_results": {"notes": ["The free electrons' plasma energy is 5.64 eV (5.6 along a, 6.2 along b and 5.1 along c). The plasmon is given for light polarised along b, where the crystal conducts best. That polarisation's ε₁ first rises through zero at 1.79 eV, but with an ε₂ of 8.8 that is too damped to count as a plasmon. The lowest zero that is sharp, or has little loss, is the plasmon at 18.92 eV.", "Up to 8 eV, the mean ε₂ of the transitions between bands has a local peak of 12 at 5.4 eV. For light polarised along b, the ε₂ of the transitions between bands is already over 1 at 0.3 eV, the lowest energy that is looked at, so no onset is given. A clear window, in which it stays under 1 just above the plasmon, is looked for only where the plasmon lies under 5 eV.", "At 633 nm, depending on the polarisation, it reflects 37% along a, 38% along b and 39% along c, a contrast of 2 points.", "Between 0.5 and 5 eV, a small sphere of it in water absorbs with its most prominent peak at 1.65 eV, where its cross-section for each volume is 21 μm² per μm³ and ε is −2.7 + 8.1i for the polarisation that absorbs most. By 5 eV that cross-section has risen further, to 40. The sphere's plasmon needs ε₁ near −3.5 and a small ε₂."]}, "run_times": {"this_property": ["r²SCAN single point with independent-particle optics (6 atoms, 480 k-points, 240-point k-mesh for the optics, 102 bands, k·p interpolation between the k-points): 80 s on 4 vCPUs (Intel Xeon)."]}}